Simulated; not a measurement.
{"material": "amorphous Ba₀.₇Sr₀.₃O₁ on 4H-SiC", "family": "amorphous insulators on GaN and silicon carbide", "design": {"channel": "4H-SiC", "host": "Ba", "guest": "Sr", "share": 0.3, "nitrogen": 0}, "what": "one periodic stack of amorphous Ba₀.₇Sr₀.₃O₁ and 4H-SiC(0001), with two interfaces", "formula": "Ba30Sr13C120H24O55Si120", "method": "Quenched from the melt with the learned potential PET-MAD, and partly relaxed in r²SCAN with the channel's inner planes held. The barriers use this stack's line-up, HSE06 edges for the channel, and dielectric-dependent PBE0 edges for the vibrating glass. The channel is two mirrored halves, whose backs are capped with hydrogen and face each other across a gap.", "check_against_measurements": {"summary": "Barriers for holes were compared with 18 photoemission values from three groups, mostly of simple oxides on GaN. A change of insulator within one group's values was 0.63 eV off, against 1.03 eV for predicting no change, but among the metal oxides alone it was hardly better than predicting no change. Barriers for electrons failed the same check (1.6 eV off, no better than no change), and oxynitrides, the interface's own dipole and the other properties are unchecked.", "properties": {"barrier for holes": {"bar": "missed, with an error in a change of 0.63 eV, where 0.5 was allowed and predicting no change gives 1.03", "least_change_taken_as_resolved": "0.65 eV"}}, "failed": {"barrier for electrons": "an error in a change of 1.63 eV, against a bar of 0.50 and 1.60 for predicting no change"}}, "known_limit": "Against 12 measured cases on GaN and SiC, ten of this method's conduction edges were within about 0.8 eV, as often high as low. MgO's was about 3 eV too low, and that of an oxide of Al and Ti 1.5 eV too high. So a change in the barrier for electrons between insulators was no better than predicting none.", "caveats": ["By our own rule, a cell is partly crystallised if its cations' strongest Bragg peak is over half a perfect crystal's. Glassy ones have 0.15 to 0.4 of it, and some lie between.", "The hybrid's gaps of these glasses can miss those of real films by about 2 eV either way. Silica's is 9.9 eV against a measured 8.9 (Afanas'ev and Stesmans, 2000), and MgO's barriers on GaN are 2.3 eV for holes and 0.1 for electrons, against a measured 1.2 and 2.8 (Supardan and colleagues, 2019)."], "quench_ps": 13.8, "partly_crystallised": false, "strongest_bragg_peak_of_the_cations": 0.369, "barriers_ev": {"electrons": -0.53, "holes": 1.022}, "r2scan_gap_at_one_k_point_ev": 1.666, "largest_force_left_ev_angstrom": 0.135, "structure_from_learned_potential": {"lattice_angstrom": [[9.228, 5.328, 0.0], [-9.228, 5.328, 0.0], [0.0, 0.0, 53.663]], "sites_fractional": [["Si", 0.9969, 0.4997, 0.5026], ["Si", 0.1662, 0.8327, 0.5124], ["Si", 0.0016, 0.0065, 0.5122], ["Si", 0.1646, 0.3385, 0.5116], ["Si", 0.3344, 0.6661, 0.5117], ["Si", 0.3332, 0.1701, 0.5121], ["Si", 0.5002, 0.5027, 0.5133], ["Si", 0.6737, 0.8446, 0.5126], ["Si", 0.4985, 0.9995, 0.5024], ["Si", 0.6607, 0.3318, 0.5122], ["Si", 0.835, 0.6704, 0.5133], ["Si", 0.8302, 0.1713, 0.5112], ["C", 0.167, 0.6674, 0.499], ["C", 0.3307, 0.0001, 0.4992], ["C", 0.1678, 0.1715, 0.4998], ["C", 0.334, 0.5018, 0.4995], ["C", 0.5004, 0.8327, 0.499], ["C", 0.499, 0.3358, 0.4996], ["C", 0.6683, 0.6716, 0.5009], ["C", 0.836, 0.0069, 0.4991], ["C", 0.6641, 0.1686, 0.4982], ["C", 0.8291, 0.5, 0.4995], ["C", 0.0014, 0.8362, 0.5002], ["C", 0.9977, 0.3333, 0.4979], ["Si", 0.1673, 0.6672, 0.4632], ["Si", 0.3316, 0.0005, 0.4633], ["Si", 0.1672, 0.168, 0.4645], ["Si", 0.334, 0.4998, 0.4644], ["Si", 0.5006, 0.8319, 0.4633], ["Si", 0.4992, 0.3342, 0.4645], ["Si", 0.6673, 0.6679, 0.4651], ["Si", 0.8342, 0.0007, 0.4643], ["Si", 0.6668, 0.1676, 0.4629], ["Si", 0.8312, 0.5003, 0.4635], ["Si", 0.9996, 0.834, 0.4647], ["Si", 0.0001, 0.3321, 0.4629], ["C", 0.1667, 0.5, 0.4521], ["C", 0.3333, 0.8333, 0.4521], ["C", 0.1667, 1.0, 0.4521], ["C", 0.3333, 0.3333, 0.4521], ["C", 0.5, 0.6667, 0.4521], ["C", 0.5, 0.1667, 0.4521], ["C", 0.6667, 0.5, 0.4521], ["C", 0.8333, 0.8333, 0.4521], ["C", 0.6667, 1.0, 0.4521], ["C", 0.8333, 0.3333, 0.4521], ["C", 0.0, 0.6667, 0.4521], ["C", 0.0, 0.1667, 0.4521], ["Si", 0.1667, 0.5, 0.4168], ["Si", 0.3333, 0.8333, 0.4168], ["Si", 0.1667, 1.0, 0.4168], ["Si", 0.3333, 0.3333, 0.4168], ["Si", 0.5, 0.6667, 0.4168], ["Si", 0.5, 0.1667, 0.4168], ["Si", 0.6667, 0.5, 0.4168], ["Si", 0.8333, 0.8333, 0.4168], ["Si", 0.6667, 1.0, 0.4168], ["Si", 0.8333, 0.3333, 0.4168], ["Si", 0.0, 0.6667, 0.4168], ["Si", 0.0, 0.1667, 0.4168], ["C", 0.1667, 0.6667, 0.4051], ["C", 0.3333, 0.0, 0.4051], ["C", 0.1667, 0.1667, 0.4051], ["C", 0.3333, 0.5, 0.4051], ["C", 0.5, 0.8333, 0.4051], ["C", 0.5, 0.3333, 0.4051], ["C", 0.6667, 0.6667, 0.4051], ["C", 0.8333, 0.0, 0.4051], ["C", 0.6667, 0.1667, 0.4051], ["C", 0.8333, 0.5, 0.4051], ["C", 0.0, 0.8333, 0.4051], ["C", 0.0, 0.3333, 0.4051], ["Si", 0.1667, 0.6667, 0.3699], ["Si", 0.3333, 0.0, 0.3699], ["Si", 0.1667, 0.1667, 0.3699], ["Si", 0.3333, 0.5, 0.3699], ["Si", 0.5, 0.8333, 0.3699], ["Si", 0.5, 0.3333, 0.3699], ["Si", 0.6667, 0.6667, 0.3699], ["Si", 0.8333, 0.0, 0.3699], ["Si", 0.6667, 0.1667, 0.3699], ["Si", 0.8333, 0.5, 0.3699], ["Si", 0.0, 0.8333, 0.3699], ["Si", 0.0, 0.3333, 0.3699], ["C", 1.0, 0.5, 0.3583], ["C", 0.1667, 0.8333, 0.3583], ["C", 0.0, 0.0, 0.3583], ["C", 0.1667, 0.3333, 0.3583], ["C", 0.3333, 0.6667, 0.3583], ["C", 0.3333, 0.1667, 0.3583], ["C", 0.5, 0.5, 0.3583], ["C", 0.6667, 0.8333, 0.3583], ["C", 0.5, 1.0, 0.3583], ["C", 0.6667, 0.3333, 0.3583], ["C", 0.8333, 0.6667, 0.3583], ["C", 0.8333, 0.1667, 0.3583], ["Si", 1.0, 0.5, 0.323], ["Si", 0.1667, 0.8333, 0.323], ["Si", 0.0, 0.0, 0.323], ["Si", 0.1667, 0.3333, 0.323], ["Si", 0.3333, 0.6667, 0.323], ["Si", 0.3333, 0.1667, 0.323], ["Si", 0.5, 0.5, 0.323], ["Si", 0.6667, 0.8333, 0.323], ["Si", 0.5, 1.0, 0.323], ["Si", 0.6667, 0.3333, 0.323], ["Si", 0.8333, 0.6667, 0.323], ["Si", 0.8333, 0.1667, 0.323], ["C", 0.1667, 0.6667, 0.3112], ["C", 0.3333, 0.0, 0.3112], ["C", 0.1667, 0.1667, 0.3112], ["C", 0.3333, 0.5, 0.3112], ["C", 0.5, 0.8333, 0.3112], ["C", 0.5, 0.3333, 0.3112], ["C", 0.6667, 0.6667, 0.3112], ["C", 0.8333, 0.0, 0.3112], ["C", 0.6667, 0.1667, 0.3112], ["C", 0.8333, 0.5, 0.3112], ["C", 0.0, 0.8333, 0.3112], ["C", 0.0, 0.3333, 0.3112], ["H", 0.1667, 0.6667, 0.2913], ["H", 0.3333, 0.0, 0.2913], ["H", 0.1667, 0.1667, 0.2913], ["H", 0.3333, 0.5, 0.2913], ["H", 0.5, 0.8333, 0.2913], ["H", 0.5, 0.3333, 0.2913], ["H", 0.6667, 0.6667, 0.2913], ["H", 0.8333, 0.0, 0.2913], ["H", 0.6667, 0.1667, 0.2913], ["H", 0.8333, 0.5, 0.2913], ["H", 0.0, 0.8333, 0.2913], ["H", 0.0, 0.3333, 0.2913], ["Si", 0.0048, 0.5028, 0.9981], ["Si", 0.1668, 0.8375, 0.0098], ["Si", 0.9984, 0.0047, 0.9967], ["Si", 0.168, 0.3363, 0.9985], ["Si", 0.3367, 0.6687, 0.0087], ["Si", 0.329, 0.1672, 0.9987], ["Si", 0.5059, 0.5075, 0.9973], ["Si", 0.6661, 0.8381, 0.9989], ["Si", 0.4858, 0.9894, 0.9987], ["Si", 0.6605, 0.3284, 0.997], ["Si", 0.8361, 0.6659, 0.998], ["Si", 0.8328, 0.1698, 0.9978], ["C", 0.1679, 0.6689, 0.0127], ["C", 0.333, 0.0042, 0.0132], ["C", 0.164, 0.1678, 0.0108], ["C", 0.3357, 0.5012, 0.0117], ["C", 0.5009, 0.8356, 0.0131], ["C", 0.498, 0.3356, 0.0102], ["C", 0.6709, 0.671, 0.0106], ["C", 0.8338, 0.0029, 0.0106], ["C", 0.6591, 0.1607, 0.0098], ["C", 0.8334, 0.4977, 0.01], ["C", 0.9986, 0.8357, 0.0111], ["C", 0.0014, 0.3366, 0.0109], ["Si", 0.1658, 0.6656, 0.0486], ["Si", 0.3349, 0.0028, 0.0481], ["Si", 0.1653, 0.1669, 0.046], ["Si", 0.3342, 0.4988, 0.0474], ["Si", 0.502, 0.8351, 0.048], ["Si", 0.5002, 0.3344, 0.0458], ["Si", 0.6677, 0.6668, 0.046], ["Si", 0.8342, 0.0012, 0.0459], ["Si", 0.6655, 0.1659, 0.0457], ["Si", 0.832, 0.4981, 0.0457], ["Si", 0.9982, 0.8343, 0.0473], ["Si", 0.9991, 0.3329, 0.0461], ["C", 0.1667, 0.5, 0.0585], ["C", 0.3333, 0.8333, 0.0585], ["C", 0.1667, 1.0, 0.0585], ["C", 0.3333, 0.3333, 0.0585], ["C", 0.5, 0.6667, 0.0585], ["C", 0.5, 0.1667, 0.0585], ["C", 0.6667, 0.5, 0.0585], ["C", 0.8333, 0.8333, 0.0585], ["C", 0.6667, 1.0, 0.0585], ["C", 0.8333, 0.3333, 0.0585], ["C", 0.0, 0.6667, 0.0585], ["C", 0.0, 0.1667, 0.0585], ["Si", 0.1667, 0.5, 0.0938], ["Si", 0.3333, 0.8333, 0.0938], ["Si", 0.1667, 1.0, 0.0938], ["Si", 0.3333, 0.3333, 0.0938], ["Si", 0.5, 0.6667, 0.0938], ["Si", 0.5, 0.1667, 0.0938], ["Si", 0.6667, 0.5, 0.0938], ["Si", 0.8333, 0.8333, 0.0938], ["Si", 0.6667, 1.0, 0.0938], ["Si", 0.8333, 0.3333, 0.0938], ["Si", 0.0, 0.6667, 0.0938], ["Si", 0.0, 0.1667, 0.0938], ["C", 0.1667, 0.6667, 0.1056], ["C", 0.3333, 0.0, 0.1056], ["C", 0.1667, 0.1667, 0.1056], ["C", 0.3333, 0.5, 0.1056], ["C", 0.5, 0.8333, 0.1056], ["C", 0.5, 0.3333, 0.1056], ["C", 0.6667, 0.6667, 0.1056], ["C", 0.8333, 0.0, 0.1056], ["C", 0.6667, 0.1667, 0.1056], ["C", 0.8333, 0.5, 0.1056], ["C", 0.0, 0.8333, 0.1056], ["C", 0.0, 0.3333, 0.1056], ["Si", 0.1667, 0.6667, 0.1408], ["Si", 0.3333, 0.0, 0.1408], ["Si", 0.1667, 0.1667, 0.1408], ["Si", 0.3333, 0.5, 0.1408], ["Si", 0.5, 0.8333, 0.1408], ["Si", 0.5, 0.3333, 0.1408], ["Si", 0.6667, 0.6667, 0.1408], ["Si", 0.8333, 0.0, 0.1408], ["Si", 0.6667, 0.1667, 0.1408], ["Si", 0.8333, 0.5, 0.1408], ["Si", 0.0, 0.8333, 0.1408], ["Si", 0.0, 0.3333, 0.1408], ["C", 1.0, 0.5, 0.1524], ["C", 0.1667, 0.8333, 0.1524], ["C", 0.0, 0.0, 0.1524], ["C", 0.1667, 0.3333, 0.1524], ["C", 0.3333, 0.6667, 0.1524], ["C", 0.3333, 0.1667, 0.1524], ["C", 0.5, 0.5, 0.1524], ["C", 0.6667, 0.8333, 0.1524], ["C", 0.5, 1.0, 0.1524], ["C", 0.6667, 0.3333, 0.1524], ["C", 0.8333, 0.6667, 0.1524], ["C", 0.8333, 0.1667, 0.1524], ["Si", 1.0, 0.5, 0.1877], ["Si", 0.1667, 0.8333, 0.1877], ["Si", 0.0, 0.0, 0.1877], ["Si", 0.1667, 0.3333, 0.1877], ["Si", 0.3333, 0.6667, 0.1877], ["Si", 0.3333, 0.1667, 0.1877], ["Si", 0.5, 0.5, 0.1877], ["Si", 0.6667, 0.8333, 0.1877], ["Si", 0.5, 1.0, 0.1877], ["Si", 0.6667, 0.3333, 0.1877], ["Si", 0.8333, 0.6667, 0.1877], ["Si", 0.8333, 0.1667, 0.1877], ["C", 0.1667, 0.6667, 0.1994], ["C", 0.3333, 0.0, 0.1994], ["C", 0.1667, 0.1667, 0.1994], ["C", 0.3333, 0.5, 0.1994], ["C", 0.5, 0.8333, 0.1994], ["C", 0.5, 0.3333, 0.1994], ["C", 0.6667, 0.6667, 0.1994], ["C", 0.8333, 0.0, 0.1994], ["C", 0.6667, 0.1667, 0.1994], ["C", 0.8333, 0.5, 0.1994], ["C", 0.0, 0.8333, 0.1994], ["C", 0.0, 0.3333, 0.1994], ["H", 0.1667, 0.6667, 0.2194], ["H", 0.3333, 0.0, 0.2194], ["H", 0.1667, 0.1667, 0.2194], ["H", 0.3333, 0.5, 0.2194], ["H", 0.5, 0.8333, 0.2194], ["H", 0.5, 0.3333, 0.2194], ["H", 0.6667, 0.6667, 0.2194], ["H", 0.8333, 0.0, 0.2194], ["H", 0.6667, 0.1667, 0.2194], ["H", 0.8333, 0.5, 0.2194], ["H", 0.0, 0.8333, 0.2194], ["H", 0.0, 0.3333, 0.2194], ["Ba", 0.3281, 0.5678, 0.8212], ["O", 0.0456, 0.5384, 0.969], ["Ba", 0.4346, 0.3188, 0.9351], ["O", 0.6615, 0.5205, 0.9107], ["O", 0.1441, 0.3503, 0.5411], ["O", 0.5357, 0.8025, 0.9106], ["Ba", 0.0275, 0.2301, 0.9351], ["O", 0.3925, 0.0733, 0.662], ["O", 0.1869, 0.7367, 0.916], ["O", 0.2445, 0.5756, 0.7162], ["Sr", 0.2407, 0.1406, 0.6882], ["O", 0.2675, 0.3417, 0.6615], ["O", 0.0726, 0.6203, 0.7868], ["O", 0.8407, 0.1825, 0.9681], ["O", 0.3967, 0.2564, 0.7277], ["Ba", 0.0322, 0.8589, 0.5737], ["Sr", 0.9947, 0.116, 0.631], ["O", 0.262, 0.7169, 0.8524], ["O", 0.5076, 0.7108, 0.7877], ["O", 0.334, 0.1558, 0.5419], ["Ba", 0.5205, 0.7144, 0.5748], ["O", 0.5074, 0.5253, 0.9676], ["O", 0.0029, 0.0154, 0.5422], ["O", 0.8626, 0.334, 0.9088], ["O", 0.7863, 0.1834, 0.7719], ["Ba", 0.6155, 0.2499, 0.7495], ["O", 0.5896, 0.2361, 0.6021], ["Ba", 0.0972, 0.5244, 0.8869], ["O", 0.7028, 0.4654, 0.7788], ["O", 0.0473, 0.3447, 0.6002], ["Ba", 0.2884, 0.6736, 0.7608], ["O", 0.884, 0.6331, 0.6043], ["Sr", 0.7034, 0.5995, 0.8196], ["O", 0.0458, 0.1596, 0.7184], ["O", 0.8602, 0.6781, 0.9682], ["O", 0.1798, 0.8243, 0.5419], ["Ba", 0.4561, 0.5599, 0.6894], ["Sr", 0.8465, 0.483, 0.9412], ["Ba", 0.0475, 0.3446, 0.6832], ["O", 0.0262, 0.9645, 0.6608], ["O", 0.0642, 0.5851, 0.662], ["Sr", 0.9211, 0.7008, 0.7615], ["O", 0.8418, 0.6585, 0.5431], ["Sr", 0.3875, 0.8834, 0.8883], ["O", 0.6775, 0.874, 0.542], ["O", 0.4461, 0.7647, 0.6644], ["O", 0.1901, 0.3558, 0.969], ["O", 0.4295, 0.9396, 0.9704], ["Ba", 0.332, 0.6318, 0.946], ["O", 0.7648, 0.942, 0.6072], ["O", 0.8206, 0.1965, 0.5401], ["Ba", 0.8706, 0.3867, 0.8044], ["O", 0.5048, 0.546, 0.8449], ["Sr", 0.8743, 0.5632, 0.6919], ["Ba", 0.2756, 0.5601, 0.6297], ["O", 0.4896, 0.502, 0.6063], ["Ba", 0.096, 0.5454, 0.5638], ["Ba", 0.4906, 0.0733, 0.5645], ["O", 0.2629, 0.4441, 0.9106], ["Ba", 0.7539, 0.9223, 0.7804], ["Sr", 0.4103, 0.2607, 0.6292], ["Ba", 0.9978, 0.3408, 0.7441], ["Ba", 0.6252, 0.0725, 0.9368], ["Ba", 0.8729, 0.8815, 0.7027], ["O", 0.7412, 0.7638, 0.7439], ["Ba", 0.6223, 0.12, 0.686], ["O", 0.346, 0.7816, 0.6015], ["O", 0.9093, 0.8197, 0.7995], ["Ba", 0.1902, 0.1648, 0.7549], ["O", 0.3345, 0.6722, 0.5414], ["O", 0.317, 0.1384, 0.9694], ["Sr", 0.6731, 0.481, 0.574], ["O", 0.7077, 0.6278, 0.6766], ["O", 0.2308, 0.4041, 0.7712], ["O", 0.6402, 0.8457, 0.9698], ["Ba", 0.731, 0.706, 0.6316], ["O", 0.0417, 0.7731, 0.717], ["Ba", 0.0807, 0.7586, 0.8277], ["Ba", 0.5572, 0.9667, 0.6287], ["Sr", 0.8866, 0.0977, 0.5704], ["Ba", 0.7348, 0.7605, 0.9372], ["Ba", 0.5221, 0.5335, 0.757], ["Ba", 0.1521, 0.8639, 0.6356], ["O", 0.6543, 0.3213, 0.5418], ["O", 0.4977, 0.5006, 0.5435], ["O", 0.6516, 0.3212, 0.967], ["Sr", 0.4927, 0.5844, 0.8876], ["Sr", 0.6869, 0.3564, 0.8828], ["O", 0.9956, 0.995, 0.9666], ["Ba", 0.2786, 0.3004, 0.5734], ["O", 0.4917, 0.1383, 0.9027], ["O", 0.7952, 0.3341, 0.713], ["Ba", 0.165, 0.8774, 0.9507], ["O", 0.8498, 0.5173, 0.8426], ["Ba", 0.8575, 0.3883, 0.6224], ["O", 0.8155, 0.1882, 0.6561], ["O", 0.1812, 0.0847, 0.6067], ["Sr", 0.2438, 0.7546, 0.6911]]}, "structure_after_r2scan": {"lattice_angstrom": [[9.228, 5.328, 0.0], [-9.228, 5.328, 0.0], [0.0, 0.0, 53.663]], "sites_fractional": [["Si", 0.998, 0.4989, 0.5037], ["Si", 0.1666, 0.8306, 0.5124], ["Si", 0.0029, 0.0053, 0.5122], ["Si", 0.1657, 0.337, 0.5125], ["Si", 0.3377, 0.6664, 0.5117], ["Si", 0.3349, 0.1675, 0.512], ["Si", 0.501, 0.4998, 0.5131], ["Si", 0.673, 0.8438, 0.5122], ["Si", 0.4986, 0.9981, 0.5019], ["Si", 0.6615, 0.3306, 0.5114], ["Si", 0.8344, 0.6702, 0.5132], ["Si", 0.8292, 0.1679, 0.5112], ["C", 0.1683, 0.666, 0.4993], ["C", 0.3305, 0.998, 0.4989], ["C", 0.1692, 0.1707, 0.5], ["C", 0.3345, 0.5003, 0.4998], ["C", 0.5011, 0.8324, 0.4984], ["C", 0.4995, 0.3343, 0.4993], ["C", 0.6676, 0.6703, 0.5008], ["C", 0.837, 0.0053, 0.4991], ["C", 0.6647, 0.1672, 0.4979], ["C", 0.8307, 0.5002, 0.4997], ["C", 0.0018, 0.835, 0.5004], ["C", 0.9981, 0.3322, 0.4986], ["Si", 0.1671, 0.6665, 0.4634], ["Si", 0.3315, 0.0, 0.4632], ["Si", 0.1677, 0.1683, 0.4647], ["Si", 0.3338, 0.4993, 0.4646], ["Si", 0.5006, 0.8317, 0.4631], ["Si", 0.4992, 0.3338, 0.4644], ["Si", 0.6673, 0.6679, 0.4651], ["Si", 0.8344, 0.0006, 0.4643], ["Si", 0.6667, 0.1671, 0.4628], ["Si", 0.8318, 0.5004, 0.4636], ["Si", 0.9998, 0.8338, 0.4648], ["Si", 0.0002, 0.3321, 0.4633], ["C", 0.1667, 0.5, 0.4521], ["C", 0.3333, 0.8333, 0.4521], ["C", 0.1667, 1.0, 0.4521], ["C", 0.3333, 0.3333, 0.4521], ["C", 0.5, 0.6667, 0.4521], ["C", 0.5, 0.1667, 0.4521], ["C", 0.6667, 0.5, 0.4521], ["C", 0.8333, 0.8333, 0.4521], ["C", 0.6667, 1.0, 0.4521], ["C", 0.8333, 0.3333, 0.4521], ["C", 0.0, 0.6667, 0.4521], ["C", 0.0, 0.1667, 0.4521], ["Si", 0.1667, 0.5, 0.4168], ["Si", 0.3333, 0.8333, 0.4168], ["Si", 0.1667, 1.0, 0.4168], ["Si", 0.3333, 0.3333, 0.4168], ["Si", 0.5, 0.6667, 0.4168], ["Si", 0.5, 0.1667, 0.4168], ["Si", 0.6667, 0.5, 0.4168], ["Si", 0.8333, 0.8333, 0.4168], ["Si", 0.6667, 1.0, 0.4168], ["Si", 0.8333, 0.3333, 0.4168], ["Si", 0.0, 0.6667, 0.4168], ["Si", 0.0, 0.1667, 0.4168], ["C", 0.1667, 0.6667, 0.4051], ["C", 0.3333, 0.0, 0.4051], ["C", 0.1667, 0.1667, 0.4051], ["C", 0.3333, 0.5, 0.4051], ["C", 0.5, 0.8333, 0.4051], ["C", 0.5, 0.3333, 0.4051], ["C", 0.6667, 0.6667, 0.4051], ["C", 0.8333, 0.0, 0.4051], ["C", 0.6667, 0.1667, 0.4051], ["C", 0.8333, 0.5, 0.4051], ["C", 0.0, 0.8333, 0.4051], ["C", 0.0, 0.3333, 0.4051], ["Si", 0.1667, 0.6667, 0.3699], ["Si", 0.3333, 0.0, 0.3699], ["Si", 0.1667, 0.1667, 0.3699], ["Si", 0.3333, 0.5, 0.3699], ["Si", 0.5, 0.8333, 0.3699], ["Si", 0.5, 0.3333, 0.3699], ["Si", 0.6667, 0.6667, 0.3699], ["Si", 0.8333, 0.0, 0.3699], ["Si", 0.6667, 0.1667, 0.3699], ["Si", 0.8333, 0.5, 0.3699], ["Si", 0.0, 0.8333, 0.3699], ["Si", 0.0, 0.3333, 0.3699], ["C", 1.0, 0.5, 0.3583], ["C", 0.1667, 0.8333, 0.3583], ["C", 0.0, 0.0, 0.3583], ["C", 0.1667, 0.3333, 0.3583], ["C", 0.3333, 0.6667, 0.3583], ["C", 0.3333, 0.1667, 0.3583], ["C", 0.5, 0.5, 0.3583], ["C", 0.6667, 0.8333, 0.3583], ["C", 0.5, 1.0, 0.3583], ["C", 0.6667, 0.3333, 0.3583], ["C", 0.8333, 0.6667, 0.3583], ["C", 0.8333, 0.1667, 0.3583], ["Si", 1.0, 0.5, 0.323], ["Si", 0.1667, 0.8333, 0.323], ["Si", 0.0, 0.0, 0.323], ["Si", 0.1667, 0.3333, 0.323], ["Si", 0.3333, 0.6667, 0.323], ["Si", 0.3333, 0.1667, 0.323], ["Si", 0.5, 0.5, 0.323], ["Si", 0.6667, 0.8333, 0.323], ["Si", 0.5, 1.0, 0.323], ["Si", 0.6667, 0.3333, 0.323], ["Si", 0.8333, 0.6667, 0.323], ["Si", 0.8333, 0.1667, 0.323], ["C", 0.1667, 0.6667, 0.3112], ["C", 0.3333, 0.0, 0.3112], ["C", 0.1667, 0.1667, 0.3112], ["C", 0.3333, 0.5, 0.3112], ["C", 0.5, 0.8333, 0.3112], ["C", 0.5, 0.3333, 0.3112], ["C", 0.6667, 0.6667, 0.3112], ["C", 0.8333, 0.0, 0.3112], ["C", 0.6667, 0.1667, 0.3112], ["C", 0.8333, 0.5, 0.3112], ["C", 0.0, 0.8333, 0.3112], ["C", 0.0, 0.3333, 0.3112], ["H", 0.1667, 0.6667, 0.2913], ["H", 0.3333, 0.0, 0.2913], ["H", 0.1667, 0.1667, 0.2913], ["H", 0.3333, 0.5, 0.2913], ["H", 0.5, 0.8333, 0.2913], ["H", 0.5, 0.3333, 0.2913], ["H", 0.6667, 0.6667, 0.2913], ["H", 0.8333, 0.0, 0.2913], ["H", 0.6667, 0.1667, 0.2913], ["H", 0.8333, 0.5, 0.2913], ["H", 0.0, 0.8333, 0.2913], ["H", 0.0, 0.3333, 0.2913], ["Si", 0.0054, 0.5017, 0.9986], ["Si", 0.167, 0.8363, 0.0096], ["Si", 0.9977, 0.0015, 0.9971], ["Si", 0.1669, 0.3337, 0.9989], ["Si", 0.3364, 0.6679, 0.0085], ["Si", 0.3273, 0.164, 0.9988], ["Si", 0.5055, 0.5046, 0.9975], ["Si", 0.6661, 0.8358, 0.9988], ["Si", 0.4867, 0.9882, 0.9989], ["Si", 0.6601, 0.3262, 0.9973], ["Si", 0.8361, 0.663, 0.9982], ["Si", 0.8333, 0.1686, 0.9981], ["C", 0.1677, 0.6679, 0.0132], ["C", 0.3331, 0.0026, 0.0132], ["C", 0.1634, 0.1659, 0.011], ["C", 0.3355, 0.5002, 0.0115], ["C", 0.5012, 0.8339, 0.013], ["C", 0.4973, 0.3332, 0.0101], ["C", 0.6709, 0.669, 0.0105], ["C", 0.8334, 0.0014, 0.0106], ["C", 0.6599, 0.1597, 0.0099], ["C", 0.8329, 0.4954, 0.0102], ["C", 0.9984, 0.8336, 0.0113], ["C", 0.0012, 0.335, 0.0111], ["Si", 0.1658, 0.6655, 0.0489], ["Si", 0.3347, 0.0024, 0.048], ["Si", 0.165, 0.1665, 0.046], ["Si", 0.3343, 0.499, 0.0473], ["Si", 0.5019, 0.8345, 0.0479], ["Si", 0.4998, 0.3339, 0.0457], ["Si", 0.6678, 0.6664, 0.0459], ["Si", 0.8341, 0.0009, 0.0458], ["Si", 0.6653, 0.1652, 0.0456], ["Si", 0.8318, 0.4973, 0.0457], ["Si", 0.9983, 0.834, 0.0473], ["Si", 0.9988, 0.3324, 0.0461], ["C", 0.1667, 0.5, 0.0585], ["C", 0.3333, 0.8333, 0.0585], ["C", 0.1667, 1.0, 0.0585], ["C", 0.3333, 0.3333, 0.0585], ["C", 0.5, 0.6667, 0.0585], ["C", 0.5, 0.1667, 0.0585], ["C", 0.6667, 0.5, 0.0585], ["C", 0.8333, 0.8333, 0.0585], ["C", 0.6667, 1.0, 0.0585], ["C", 0.8333, 0.3333, 0.0585], ["C", 0.0, 0.6667, 0.0585], ["C", 0.0, 0.1667, 0.0585], ["Si", 0.1667, 0.5, 0.0938], ["Si", 0.3333, 0.8333, 0.0938], ["Si", 0.1667, 1.0, 0.0938], ["Si", 0.3333, 0.3333, 0.0938], ["Si", 0.5, 0.6667, 0.0938], ["Si", 0.5, 0.1667, 0.0938], ["Si", 0.6667, 0.5, 0.0938], ["Si", 0.8333, 0.8333, 0.0938], ["Si", 0.6667, 1.0, 0.0938], ["Si", 0.8333, 0.3333, 0.0938], ["Si", 0.0, 0.6667, 0.0938], ["Si", 0.0, 0.1667, 0.0938], ["C", 0.1667, 0.6667, 0.1056], ["C", 0.3333, 0.0, 0.1056], ["C", 0.1667, 0.1667, 0.1056], ["C", 0.3333, 0.5, 0.1056], ["C", 0.5, 0.8333, 0.1056], ["C", 0.5, 0.3333, 0.1056], ["C", 0.6667, 0.6667, 0.1056], ["C", 0.8333, 0.0, 0.1056], ["C", 0.6667, 0.1667, 0.1056], ["C", 0.8333, 0.5, 0.1056], ["C", 0.0, 0.8333, 0.1056], ["C", 0.0, 0.3333, 0.1056], ["Si", 0.1667, 0.6667, 0.1408], ["Si", 0.3333, 0.0, 0.1408], ["Si", 0.1667, 0.1667, 0.1408], ["Si", 0.3333, 0.5, 0.1408], ["Si", 0.5, 0.8333, 0.1408], ["Si", 0.5, 0.3333, 0.1408], ["Si", 0.6667, 0.6667, 0.1408], ["Si", 0.8333, 0.0, 0.1408], ["Si", 0.6667, 0.1667, 0.1408], ["Si", 0.8333, 0.5, 0.1408], ["Si", 0.0, 0.8333, 0.1408], ["Si", 0.0, 0.3333, 0.1408], ["C", 1.0, 0.5, 0.1524], ["C", 0.1667, 0.8333, 0.1524], ["C", 0.0, 0.0, 0.1524], ["C", 0.1667, 0.3333, 0.1524], ["C", 0.3333, 0.6667, 0.1524], ["C", 0.3333, 0.1667, 0.1524], ["C", 0.5, 0.5, 0.1524], ["C", 0.6667, 0.8333, 0.1524], ["C", 0.5, 1.0, 0.1524], ["C", 0.6667, 0.3333, 0.1524], ["C", 0.8333, 0.6667, 0.1524], ["C", 0.8333, 0.1667, 0.1524], ["Si", 1.0, 0.5, 0.1877], ["Si", 0.1667, 0.8333, 0.1877], ["Si", 0.0, 0.0, 0.1877], ["Si", 0.1667, 0.3333, 0.1877], ["Si", 0.3333, 0.6667, 0.1877], ["Si", 0.3333, 0.1667, 0.1877], ["Si", 0.5, 0.5, 0.1877], ["Si", 0.6667, 0.8333, 0.1877], ["Si", 0.5, 1.0, 0.1877], ["Si", 0.6667, 0.3333, 0.1877], ["Si", 0.8333, 0.6667, 0.1877], ["Si", 0.8333, 0.1667, 0.1877], ["C", 0.1667, 0.6667, 0.1994], ["C", 0.3333, 0.0, 0.1994], ["C", 0.1667, 0.1667, 0.1994], ["C", 0.3333, 0.5, 0.1994], ["C", 0.5, 0.8333, 0.1994], ["C", 0.5, 0.3333, 0.1994], ["C", 0.6667, 0.6667, 0.1994], ["C", 0.8333, 0.0, 0.1994], ["C", 0.6667, 0.1667, 0.1994], ["C", 0.8333, 0.5, 0.1994], ["C", 0.0, 0.8333, 0.1994], ["C", 0.0, 0.3333, 0.1994], ["H", 0.1667, 0.6667, 0.2194], ["H", 0.3333, 0.0, 0.2194], ["H", 0.1667, 0.1667, 0.2194], ["H", 0.3333, 0.5, 0.2194], ["H", 0.5, 0.8333, 0.2194], ["H", 0.5, 0.3333, 0.2194], ["H", 0.6667, 0.6667, 0.2194], ["H", 0.8333, 0.0, 0.2194], ["H", 0.6667, 0.1667, 0.2194], ["H", 0.8333, 0.5, 0.2194], ["H", 0.0, 0.8333, 0.2194], ["H", 0.0, 0.3333, 0.2194], ["Ba", 0.3231, 0.5187, 0.8238], ["O", 0.0513, 0.5415, 0.9697], ["Ba", 0.4405, 0.308, 0.9359], ["O", 0.6684, 0.5081, 0.9111], ["O", 0.1467, 0.3451, 0.5423], ["O", 0.5365, 0.7866, 0.9105], ["Ba", 0.0297, 0.2111, 0.9366], ["O", 0.4173, 0.0492, 0.6614], ["O", 0.1856, 0.7236, 0.916], ["O", 0.2441, 0.5112, 0.7164], ["Sr", 0.2656, 0.1081, 0.6888], ["O", 0.2914, 0.312, 0.6637], ["O", 0.0491, 0.5459, 0.7874], ["O", 0.843, 0.1831, 0.9682], ["O", 0.3832, 0.1802, 0.7313], ["Ba", 0.0319, 0.8572, 0.5736], ["Sr", 0.022, 0.0875, 0.6311], ["O", 0.2603, 0.6786, 0.8524], ["O", 0.4942, 0.6403, 0.7879], ["O", 0.3406, 0.1489, 0.5417], ["Ba", 0.5439, 0.6995, 0.5734], ["O", 0.5081, 0.5204, 0.9676], ["O", 0.0063, 0.0146, 0.5422], ["O", 0.8622, 0.3146, 0.9099], ["O", 0.7694, 0.1092, 0.7734], ["Ba", 0.6045, 0.1793, 0.7497], ["O", 0.6154, 0.1876, 0.6026], ["Ba", 0.099, 0.5012, 0.8885], ["O", 0.6847, 0.3929, 0.7797], ["O", 0.078, 0.322, 0.6035], ["Ba", 0.2669, 0.5929, 0.7618], ["O", 0.919, 0.6079, 0.6016], ["Sr", 0.6884, 0.5405, 0.8189], ["O", 0.0379, 0.0902, 0.7207], ["O", 0.8619, 0.6712, 0.9685], ["O", 0.1804, 0.8199, 0.5421], ["Ba", 0.4879, 0.5452, 0.6919], ["Sr", 0.8496, 0.4698, 0.942], ["Ba", 0.0603, 0.2883, 0.6849], ["O", 0.0504, 0.9284, 0.6611], ["O", 0.0673, 0.5189, 0.6635], ["Sr", 0.8988, 0.6199, 0.7608], ["O", 0.838, 0.6609, 0.5432], ["Sr", 0.3871, 0.8643, 0.8883], ["O", 0.6742, 0.8751, 0.5415], ["O", 0.4689, 0.7476, 0.6698], ["O", 0.1887, 0.3518, 0.9694], ["O", 0.4311, 0.9377, 0.9705], ["Ba", 0.3354, 0.6202, 0.947], ["O", 0.8034, 0.9199, 0.6046], ["O", 0.8127, 0.1845, 0.5403], ["Ba", 0.8499, 0.3151, 0.8064], ["O", 0.5031, 0.5006, 0.8465], ["Sr", 0.8661, 0.489, 0.6921], ["Ba", 0.3059, 0.5236, 0.6321], ["O", 0.521, 0.4797, 0.6063], ["Ba", 0.1396, 0.5746, 0.5697], ["Ba", 0.5145, 0.0651, 0.5609], ["O", 0.2687, 0.4294, 0.9116], ["Ba", 0.7358, 0.8486, 0.7769], ["Sr", 0.4458, 0.2392, 0.6295], ["Ba", 0.9789, 0.2622, 0.7455], ["Ba", 0.6283, 0.0584, 0.937], ["Ba", 0.8926, 0.824, 0.702], ["O", 0.7111, 0.6797, 0.7394], ["Ba", 0.6239, 0.0447, 0.685], ["O", 0.3514, 0.7323, 0.602], ["O", 0.8947, 0.7543, 0.7967], ["Ba", 0.1739, 0.0888, 0.7578], ["O", 0.3506, 0.6793, 0.5414], ["O", 0.3107, 0.131, 0.9695], ["Sr", 0.698, 0.473, 0.5733], ["O", 0.7209, 0.5725, 0.6731], ["O", 0.2149, 0.3318, 0.7721], ["O", 0.641, 0.8414, 0.9695], ["Ba", 0.7668, 0.6787, 0.6308], ["O", 0.0315, 0.6951, 0.7181], ["Ba", 0.0668, 0.6989, 0.8269], ["Ba", 0.5969, 0.9525, 0.6247], ["Sr", 0.9093, 0.1137, 0.5702], ["Ba", 0.7369, 0.7501, 0.9379], ["Ba", 0.4972, 0.4524, 0.7577], ["Ba", 0.1967, 0.8512, 0.6346], ["O", 0.6555, 0.3159, 0.541], ["O", 0.5007, 0.4921, 0.5433], ["O", 0.6502, 0.3165, 0.9673], ["Sr", 0.497, 0.5664, 0.8884], ["Sr", 0.6867, 0.3361, 0.8834], ["O", 0.9933, 0.9881, 0.967], ["Ba", 0.2929, 0.291, 0.5734], ["O", 0.4919, 0.1176, 0.9026], ["O", 0.7875, 0.2635, 0.7144], ["Ba", 0.1649, 0.8629, 0.9515], ["O", 0.8398, 0.4674, 0.8421], ["Ba", 0.8885, 0.3664, 0.6248], ["O", 0.8255, 0.1372, 0.6545], ["O", 0.2163, 0.0668, 0.6077], ["Sr", 0.2343, 0.6909, 0.6928]]}, "definitions": "The barrier for holes is the channel's valence edge less the insulator's, and that for electrons is the insulator's conduction edge less the channel's. By our own rule, the glass's valence edge passes over one filled level for every 20 anions, which in oxides usually puts it 0.2 to 0.7 eV under the highest, and with nitrogen can put it further. Its conduction edge passes over up to as many empty levels that are spread over fewer than ten atoms.", "run_times": ["r²SCAN and HSE06 on the channel's crystal (8 atoms): 8 s on 16 vCPUs (Intel Xeon).", "melt, quench and vibrations of the glass with PET-MAD, 6 runs (92 atoms): 1,122 to 1,205 s each on 4 vCPUs (AMD EPYC, Intel Xeon).", "r²SCAN relaxation of the glass in the DFT code, 6 runs (92 atoms): 292 to 1,151 s each on 16 vCPUs (AMD EPYC, Intel Xeon).", "levels of the glass in the DFT code, once with HSE06 and twice with dielectric-dependent PBE0, 6 runs (92 atoms): 361 to 1,125 s each on 16 vCPUs (AMD EPYC, Intel Xeon).", "melt and quench of the insulator on the channel with PET-MAD, 10 runs (266 atoms): 1,106 to 1,861 s each on 16 vCPUs (AMD EPYC).", "r²SCAN relaxation of the stack in the DFT code, 10 runs (362 atoms): 361 to 1,003 s each on 16 vCPUs (Intel Xeon)."]}